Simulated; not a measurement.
{"formula": "NaI·2H2O", "space_group": "P-1", "property": "relaxed structure and formation energy", "method": {"name": "r²SCAN+rVV10", "program": "dft", "known_error": "On layered crystals in our tests, it missed measured formation enthalpies by 0.08 eV per atom and volumes by 1.9% on average. Its competing phases and elements may have used any of our builds. Put on one zero, their energies agreed within 0.13 meV per atom in nine of ten, but about one magnetic run in fifty ended in another state."}, "notes": ["The values with spin–orbit coupling rest on a further run, with no atom moved. All the others leave it out.", "The hull is built from a list of measured and predicted phases of these elements, in the same method. Most of those were relaxed by a learned potential and then loosely by DFT, which in a few left the potential's cell as it was.", "The formation energy leaves out zero-point energy, which matters with so much hydrogen.", "A label such as O1 counts that element's sites, in the structure's order.", "The formation energy is relative to bcc Na, O₂ molecules, H₂ molecules and solid I₂.", "Our list of phases has no other structure of this formula, so none was compared.", "The gap in r²SCAN+rVV10 is typically 20 to 30% too narrow, by our tests.", "With spin–orbit coupling a gap in r²SCAN+rVV10 is usually too narrow, so it needn't be nearer the real one than the gap without."], "values": {"formation_energy_eV_per_atom": -1.175, "energy_above_hull_meV_per_atom": 0, "cohesive_energy_eV_per_atom": 3.38, "band_gap_eV": 4.31, "gap_is_direct": true, "least_direct_gap_eV": 4.31, "density_g_per_cm3": 2.61, "volume_Å3_per_atom": 14.79, "magnetic_order": "none", "formation_energy_with_spin_orbit_eV_per_atom": -1.171, "band_gap_with_spin_orbit_eV": 4.1, "least_direct_gap_with_spin_orbit_eV": 4.1, "dimensions_of_bonding": 2, "is_polar": false, "nearest_neighbours_Å": {"O–H": 0.97, "Na–O": 2.34, "H–I": 2.57}, "neighbours": {"Na": "4 O at 2.34 to 2.42 Å and 2 I at 3.17 and 3.21 Å [NaO₄I₂ octahedron, angles 83 to 101°]", "O1 and O2": "2 H at 0.97 to 0.98 Å (103 to 105° apart) and 2 Na at 2.34 to 2.42 Å (Na–O–Na 95 to 96°)", "H1, H2, H3 and H4": "1 O at 0.97 to 0.98 Å, facing 1 I at 2.57 to 2.70 Å (O–H···I 153 to 174°)", "I": "3 H (1 at 2.57, 1 at 2.60 and 1 at 2.61 Å) (bonded to other atoms) and 2 Na at 3.17 and 3.21 Å (Na–I–Na 90°)"}, "shortest_distances_of_other_pairs_Å": {"Na–Na": 3.5}, "lowest_mixture_of_other_formulas": [{"formula": "H2O", "space_group": "R-3", "share_of_atoms": 0.75, "formation_energy_eV_per_atom": -1.067, "structure_is_from": "the Materials Project"}, {"formula": "NaI", "space_group": "Fm-3m", "share_of_atoms": 0.25, "formation_energy_eV_per_atom": -1.472, "structure_is_from": "the Materials Project"}], "energy_above_that_mixture_meV_per_atom": -6}, "measured": ["Measured at 100 K: a = 5.957 Å, b = 7.099 Å, c = 7.116 Å, α = 109.50°, β = 98.39° and γ = 114.69° (Nelyubina et al., CrystEngComm, 2007; COD 7202888). The relaxed volume is 2.6% smaller. In the measured cell, the relaxed fractional coordinates put every atom but H within 0.03 Å of its measured place, and every H within 0.23 Å. A measured place of H is often rough, above all where it was found with X-rays, which hardly see H and put it too near the atom that it is bonded to.", "Measured: density 2.48 g/cm³ (single crystal, directly measured density).", "Measured: density 2.448 g/cm³ (293.95 K).", "Measured: density 2.448 g/cm³ (triclinic).", "Measured: formation enthalpy -883.2 kJ/mol for NaI(H2O)2, or -1.144 eV/atom (298 K).", "Measured: formation enthalpy -883.2 kJ/mol for NaI(H2O)2 (298 K).", "Measured: formation enthalpy -886 kJ/mol for NaI(H2O)2 (triclinic, 298 K).", "Measured: volume 15.19 Å³/atom (100 K, diffraction)."], "structure": {"cell": {"a": 5.857, "b": 7.066, "c": 7.076, "alpha": 109.6, "beta": 98.53, "gamma": 114.44}, "sites": [["Na", "2i", 0.1815, 0.3588, 0.0176], ["O", "2i", 0.2172, 0.7195, 0.2126], ["O", "2i", 0.3802, 0.5133, 0.7894], ["H", "2i", 0.2049, 0.7603, 0.3552], ["H", "2i", 0.2862, 0.3893, 0.6453], ["H", "2i", 0.34, 0.6322, 0.7825], ["H", "2i", 0.3861, 0.8458, 0.2298], ["I", "2i", 0.1318, 0.8768, 0.7223]], "relaxed_in": "r²SCAN+rVV10", "before_relaxation": {"source": "a measured one from the Crystallography Open Database", "space_group": "P-1", "cell": {"a": 5.957, "b": 7.099, "c": 7.116, "alpha": 109.5, "beta": 98.39, "gamma": 114.69}, "sites": [["Na", "2i", 0.1818, 0.358, 0.0186], ["O", "2i", 0.2152, 0.7204, 0.2112], ["O", "2i", 0.3825, 0.5122, 0.7879], ["H", "2i", 0.211, 0.74, 0.327], ["H", "2i", 0.289, 0.396, 0.671], ["H", "2i", 0.351, 0.619, 0.784], ["H", "2i", 0.357, 0.829, 0.23], ["I", "2i", 0.1349, 0.877, 0.7231]]}}, "notes_on_the_results": {"notes": ["DFT reaches this structure both by itself and after a learned potential has taken the relaxation's first steps. No distortion of lower symmetry was looked for, except any that an order of spins or orbitals brings, so the crystal may be unstable against one.", "Through its 4 O and 2 I, Na shares edges with 3 Na.", "The strongest bonds, judged by their lengths, form layers, and the shortest contact between those is H–I at 2.61 Å. Between atoms other than H it is O–I at 3.58 Å.", "No moments survive from a start with parallel spins.", "The band gap is direct, at Γ. The valence bands are as high at a point near k = (0.27, 0.43, −0.3), to within 0.01 eV. Here k is in the reciprocal axes of the conventional cell."]}, "run_times": {"relaxation_and_ground_state": ["r²SCAN+rVV10 single point, 2 runs (16 atoms, 48 k-points, spin-polarised): 6 to 10 s each on 16 vCPUs (AMD EPYC).", "r²SCAN+rVV10 single point (16 atoms, 36 k-points): 8 s on 4 vCPUs (AMD EPYC).", "r²SCAN+rVV10 relaxation, 4 runs (16 atoms): from 7 s (36 k-points, 4 steps) to 15 s (48 k-points, 7 steps) on 16 vCPUs (AMD EPYC), summing to 45 s.", "r²SCAN+rVV10 single point with band energies, 2 runs (16 atoms, 48 k-points): 6 s (bands at 60 k-points) and 9 s (bands at 180 k-points) on 16 vCPUs (AMD EPYC).", "r²SCAN+rVV10+SOC single point with band energies, 2 runs (16 atoms, 36 k-points): 10 s (with a search for the band edges over many further k-points) and 11 s (bands at 14 k-points) on 16 vCPUs (AMD EPYC).", "Together these used 26 vCPU-minutes."]}}